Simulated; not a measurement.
{"formula": "Ba2MgBiSb", "space_group": "Cmc2_1", "property": "point defect", "of": {"defect": "Sb vacancy"}, "method": {"name": "DD-RSH-CAM supercell at one k-point, with the atoms held where r²SCAN+rVV10 left them after a search in PBEsol, and corrected for its size", "program": "Our DFT code for the hybrid's energies, with VASP 6.6.1 for the search and the defect's orbitals, our DFT code for the band gap and the permittivities, and pydefect 0.10.1 for the correction", "known_error": "Seven anion vacancies' levels were 0.2 eV from measured ones on average. Those checks against measurement, and any on this hybrid's levels in the notes, took its energies from VASP, and weren't repeated with our DFT code's, which are used here."}, "notes": ["Charges from +3 to +1 were calculated, in a supercell of 50 atoms whose images lie 12.8 Å apart. There, at one mean-value k-point, away from Γ, VASP relaxed six defect structures with PBEsol, and then, with r²SCAN+rVV10, the best at each charge that the defect held. A relaxation stops, often at its first step in the second functional, once it is predicted to gain under 4 meV more in the first or 8 meV in the second, and that gain is counted. One that runs out of steps may have up to 50 meV left. The size correction (after Kumagai and Oba) uses a static permittivity of 15.3 to 15.9 by axis.", "A shallow level's depth isn't the hybrid's own, since the model takes its mass and permittivity from the study in r²SCAN.", "The remaining notes are on the crystal's structure and ground state.", "The ground state's two gaps alone don't show whether spin–orbit coupling has inverted the bands.", "Without spin–orbit coupling, the gap in r²SCAN+rVV10 of a compound of Pb, Bi or Po can be far wider than the real one, as it is in PbTe and Bi₂Te₃.", "With spin–orbit coupling a gap in r²SCAN+rVV10 is usually too narrow, unless the bands are inverted, so it needn't be nearer the real one than the gap without."], "caution": "Some of these results are doubtful; see the notes after them.", "values": {"host_band_gap_eV": 1.25, "stable_charges": [3, 2, 1, 0], "further_charges_may_be_stable": true, "transition_levels": [{"charges": "+3/+2", "above_valence_band_eV": 0.08, "below_conduction_band_eV": 1.17}, {"charges": "+2/+1", "above_valence_band_eV": 0.62, "below_conduction_band_eV": 0.63}, {"charges": "+1/0", "above_valence_band_eV": 1.23, "below_conduction_band_eV": 0.02, "kind": "shallow donor"}]}, "structure": {"cell": {"a": 4.957, "b": 18.597, "c": 8.423}, "sites": [["Ba", "4a", 0, 0.033, 0], ["Ba", "4a", 0, 0.2022, 0.3171], ["Mg", "4a", 0, 0.4085, 0.145], ["Bi", "4a", 0, 0.1693, 0.7258], ["Sb", "4a", 0, 0.44, 0.7946]], "relaxed_in": "r²SCAN+rVV10", "starting_structure": "a calculated one from the Open Quantum Materials Database"}, "ground_state": {"method": "r²SCAN+rVV10", "program": "our DFT code", "energy_above_hull_meV_per_atom": 5, "magnetic_order": "none"}, "notes_on_the_results": {"notes": ["VASP then ran DD-RSH-CAM on three of the defect's structures and on the perfect cell, with the atoms held. Those are the states that were stable in r²SCAN or might become so, and the hybrid hasn't tested any other charge. The valence-band top is the perfect cell's highest level, moved by r²SCAN's step from its k-point to the true top, and the gap of 1.3 eV is DD-RSH-CAM's by our DFT code. These values leave out spin–orbit coupling, which narrows the ground state's gap by 0.30 eV. DD-RSH-CAM's share of exact exchange falls from 100% at short range to 11% at long range, which is the inverse of the crystal's electronic permittivity, and is half way between at 0.4 Å. Our DFT code then ran each of VASP's DD-RSH-CAM supercells again, with its own PAW files, starting from VASP's spins, and sought no other spin. The hybrid's energies and forces, the potentials for its size corrections and the perfect cell's levels are all our DFT code's. VASP's runs give only the shapes and heights of the defect's orbitals, which decide whether a state counts, and the atoms' shares of the spin.", "As the Fermi level rises through the gap, the defect's charge goes from +3 to +2, then +1, then 0. (+3/+2) lies 0.08 eV above the valence-band top and 1.17 eV below the conduction-band bottom. (+2/+1) lies 0.62 eV above the valence-band top and 0.63 eV below the conduction-band bottom. (+1/0) is shallow: no supercell had that charge, and a hydrogen-like model with a calculated band mass of 0.35 free-electron masses binds it by roughly 0.019 eV. No negative state was found to be stable in the gap.", "Counting from the valence-band top, the study from r²SCAN+rVV10's energies, in HSE06's gap of 1.2 eV, has (+2/+1) at 0.55 eV; (+1/0) shallow, about 0.019 eV from the conduction-band bottom by a hydrogen-like model. That puts (+2/+1) 0.64 eV below HSE06's conduction-band bottom.", "At a charge of +3, its 2 nearest Mg (at first 3.01 to 3.09 Å away) move about 0.65 Å outwards, and its 6 nearest Ba (at first 3.48 to 3.63 Å away) move by up to 0.2 Å outwards. At a charge of +2, with one unpaired electron and 59% of the atoms' spin on six Ba and one Bi, its 2 nearest Mg (at first 3.01 to 3.09 Å away) move about 0.45 Å outwards, and its 6 nearest Ba (at first 3.48 to 3.63 Å away) move about 0.05 Å outwards. At a charge of +1, its 2 nearest Mg (at first 3.01 to 3.09 Å away) move about 0.15 Å outwards, and its 6 nearest Ba (at first 3.48 to 3.63 Å away) move by under 0.05 Å on average.", "No run was made at a charge of 0, so a deeper state there isn't ruled out. No run was made at a negative charge, since the search stops where PBEsol shows no level of the defect's own for more electrons, so such a state isn't ruled out. That near the valence-band top, and at so high a charge, (+3/+2) may not lie in the gap at all, given the error of the correction for the cell's size. No search was made for a distortion that traps its electron on the host's atoms, and one so light is taken to stay free.", "Another form of this crystal is 1 meV per atom lower, so this one may be unstable to a distortion that this supercell can't hold."]}, "run_times": {"this_property": ["Our DFT code, r²SCAN DFPT permittivity and Born charges with their ground state (10 atoms, 60 k-points, 225-point k-mesh for the density and further k-points of its own for the field's response): 76 s on 16 vCPUs (AMD EPYC).", "Our DFT code, RPA@r²SCAN dielectric matrix at one q-point with its ground state (10 atoms, 3 k-points, 1,620 empty bands, 150 eV screening cutoff): 76 s on 16 vCPUs (AMD EPYC).", "Our DFT code, DD-RSH-CAM single point (10 atoms, 48 k-points): 94 s on 32 vCPUs (AMD EPYC).", "Our DFT code, DD-RSH-CAM's screened stand-in single point with band energies (10 atoms, 48 k-points, bands at 2 k-points): 2.0 min on 32 vCPUs (AMD EPYC).", "Our DFT code, r²SCAN single point, 2 runs (10 atoms): 15 s (24 k-points) and 37 s (144 k-points) on 4 vCPUs (AMD EPYC).", "Our DFT code, r²SCAN single point with band energies, 2 runs (10 atoms, 24 k-points): 18 s (bands at 9 k-points) and 37 s (bands at 47 k-points) on 4 vCPUs (AMD EPYC).", "Our DFT code, HSE06 single point with band energies (10 atoms, 48 k-points, bands at 2 k-points): 1.8 min on 32 vCPUs (AMD EPYC).", "Our DFT code, r²SCAN single point with band energies (10 atoms, 48 k-points, bands at 4 k-points): 18 s on 4 vCPUs (AMD EPYC).", "Our DFT code, r²SCAN DFPT Γ-point phonons, permittivity and Born charges with their ground state (10 atoms, 60 k-points, 225-point k-mesh for the density and further k-points of its own for the field's response): 2.5 min on 16 vCPUs (AMD EPYC).", "pydefect, finite-size charge corrections, 15 runs: 1 to 4 s each on 4 vCPUs, summing to 36 s.", "Our DFT code, DD-RSH-CAM single point of a supercell, 4 runs (1 k-point): from 1.8 min (50 atoms) to 5.3 min (49 atoms, spin-polarised) on 4 vCPUs (Intel Xeon), summing to 11 min.", "Its runs, timed or not, include those on the perfect crystal, and the semilocal search for the defect's structures."]}}